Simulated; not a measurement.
{"material": "Two layers of GaSe-type GaInS₂ (S–Ga–In–S from the bottom), antiparallel", "series": ["One layer on GaSe-type GaInS₂ (S–Ga–In–S from the bottom), antiparallel, on a common lattice: the upper layer changes", "GaSe-type GaInS₂ (S–Ga–In–S from the bottom) on one layer, antiparallel, on a common lattice: the lower layer changes"], "method": "Plane-wave PAW DFT in VASP, with static nuclei and a dipole correction, for a free-standing stack. It's relaxed in r²SCAN+rVV10 at 480 eV and 12×12 k-points, and again in each of rev-vdW-DF2, optB86b-vdW and LDA, on that method's own lattice. The lattice is the lone layer's. HSE06-D3(BJ) gives single points on the r²SCAN+rVV10 structures, at 350 eV and 9×9 k-points. Levels are generalised Kohn–Sham ones, on the mesh and the lines of symmetry, or for HSE06 on its mesh and at the main method's edges and valleys. Spin–orbit coupling is left out unless it's named, and starts with spin were tried in r²SCAN+rVV10. Each layer's type of structure is assumed, and it may never have been made in that form. The whole upper layer is shifted along the cell's long diagonal, and at each shift only its mean place in the plane is held. Each stacking keeps its symmetry, which in the hollows is threefold. Barriers and stresses are read from a Fourier series through those energies and slopes. Real bilayers switch by moving their walls, so the barrier gives no coercive field. The FFT grids are set by hand, so that compared runs share them, and VASP warns wherever one is under its accurate size.", "definitions": "In the eclipsed stacking the facing anions lie over each other, and the hollow ones are a third and two thirds of the cell's long diagonal from it. A stacking's letters are its planes' sites from the bottom, with capitals for the anions and a space between layers. Two layers are parallel if the sites run the same way from the first plane of each to its second. The binding energy is against the layers alone on the same lattice, per area of one interface, and a spacing is between the facing planes of atoms. The potential's step is the electrostatic potential in the vacuum above less that below, and so is positive where the dipole points up. An electron's vacuum level is that much higher below than above. The polarisation is the dipole per area, which is ε₀ times the step. The moved electrons are those that cross the middle of a gap as the layers are put together.", "known_errors": ["Against measurements, r²SCAN+rVV10's mean absolute error, as a share of their mean, is 16% for the steps of BN's and four dichalcogenides' parallel stacks of 2 to 6 layers (chiefly Wang et al., arXiv:2108.07659, and Cao et al., arXiv:2407.20303; 14 values, mostly too low; 18% in changes between like cases, with 13 of 16 the right way; mark met); 2.8% for a BN bilayer's steps up to 1.7 GPa (arXiv:2609.30491; 5 values, mostly too high; 13% in changes between like cases, with 10 of 10 the right way; mark met); 6% for the splittings at K between the layers of WSe₂ (2 values; 36% in changes between like cases, with 1 of 1 the right way; mark met); 7% for bilayers' shear modes (10 values, mostly too low; 29% in changes between like cases, with 4 of 4 the right way; mark met); 6% for their breathing modes (7 values, mostly too low; 48% in changes between like cases, with 5 of 5 the right way; mark met); 51% for a shear wall's width in WS₂ (Weston et al., arXiv:1911.12664, who don't define it; 1 value, too high; mark missed); 0.3% for hexagonal layers' lattice constants, against their bulk crystals' (11 values, mostly too high; 2.2% in changes between like cases, with 53 of 53 the right way; mark met); 1.6% for the distances between layers' middles, against their bulk crystals' (13 values, mostly too high; 3.4% in changes between like cases, with 67 of 67 the right way; mark met). The marks are our own, and were set beforehand.", "Barriers and binding energies weren't checked against measurements. In an early sample of these bilayers, the bridge's energy differs from the RPA's by 6% (40 cases, and 30% at worst) in r²SCAN+rVV10, and by 77% (40 cases, mostly above, and 124% at worst) in HSE06-D3(BJ). Neither the RPA nor HSE06-D3(BJ) has its own spacings, on which that energy depends steeply.", "The LDA has no long-range dispersion. Its binding energies in an early sample of bilayers differ from r²SCAN+rVV10's by 34% (144 cases, mostly below, and 50% at worst).", "In an early sample, Quantum ESPRESSO differs from VASP by 7% (47 cases, mostly below, and at worst −9.9 against +1.9 mV) in the step, and 11% (56 cases, mostly below, and 18% at worst) in the bridge's energy. Each such percentage is the sum of the differences' sizes over the sum of the values'. A later case can differ by more than the sample's worst.", "A Janus layer's own step differs between the codes through Quantum ESPRESSO's potentials, which were made for PBE. In one MoSSe layer its step is 11% under VASP's with PseudoDojo's and 5% over with SG15's, while harder potentials move VASP's by under 2%.", "Band edges and gaps weren't checked against measurements. These methods' gaps, HSE06's included, are usually under a free layer's quasiparticle gap."], "layers_from_the_bottom": [{"layer": "GaSe-type GaInS₂ (S–Ga–In–S from the bottom)", "structure": "of GaSe's type", "r²SCAN+rVV10": {"own_lattice_constant_A": 3.709, "strain_percent": 0.0, "size_of_its_own_step_V": 0.405}}], "symmetry": "The two hollow stackings aren't related by symmetry, so they can differ in energy, and their dipoles needn't be opposite.", "lattice_constant_A": {"r²SCAN+rVV10": 3.709, "rev-vdW-DF2": 3.734, "optB86b-vdW": 3.724, "LDA": 3.66}, "binding_energy_in_the_lower_hollow_meV_per_A2": {"r²SCAN+rVV10": 15.2, "LDA": 8.96}, "stackings": {"first hollow": {"sites": "AbbA BaaB", "spacing_A": {"r²SCAN+rVV10": 3.13, "rev-vdW-DF2": 3.066, "optB86b-vdW": 3.061, "LDA": 2.951}, "potential's_step_mV": {"r²SCAN+rVV10": -788.8, "rev-vdW-DF2": -643.0, "optB86b-vdW": -676.5, "LDA": -741.3, "HSE06-D3(BJ)": -835.6}, "upward_force_left_on_the_upper_layer_eV_per_A_per_cell": {"HSE06-D3(BJ)": -0.069}, "electrons_moved_up_1e12_per_cm2": {"r²SCAN+rVV10": [-0.62]}, "shear_mode_of_rigid_layers_per_cm": {"r²SCAN+rVV10": 14.8, "rev-vdW-DF2": 14.4, "optB86b-vdW": 14.6, "LDA": 15.2}, "breathing_mode_of_rigid_layers_per_cm": {"r²SCAN+rVV10": 28.7, "rev-vdW-DF2": 29.0, "optB86b-vdW": 29.4, "LDA": 29.8}, "gap_eV": {"r²SCAN+rVV10": 1.874, "rev-vdW-DF2": 1.34, "rev-vdW-DF2 with spin–orbit coupling": 1.336, "optB86b-vdW": 1.411, "LDA": 1.482, "HSE06": 2.332}, "valence_and_conduction_edges_against_the_vacuum_above_eV": {"r²SCAN+rVV10": [-6.681, -4.807], "rev-vdW-DF2": [-6.559, -5.219], "rev-vdW-DF2 with spin–orbit coupling": [-6.553, -5.216], "optB86b-vdW": [-6.549, -5.138], "LDA": [-6.543, -5.061], "HSE06": [-6.995, -4.663]}, "their_places": {"r²SCAN+rVV10": ["0.21 of the way from Γ to K, with 23% and 77% on the layers from the bottom", "Γ, with 85% and 15% on the layers from the bottom"], "rev-vdW-DF2 with spin–orbit coupling": ["0.21 of the way from Γ to K, with 28% and 72% on the layers from the bottom", "Γ, with 76% and 24% on the layers from the bottom"], "HSE06": ["0.21 of the way from Γ to K, with 22% and 78% on the layers from the bottom", "Γ, with 86% and 14% on the layers from the bottom"]}}, "second hollow": {"sites": "AbbA CbbC", "energy_over_the_first_hollow_meV_per_cell": {"r²SCAN+rVV10": 3.91, "rev-vdW-DF2": -1.61, "optB86b-vdW": -1.21, "LDA": 1.94, "HSE06-D3(BJ)": -1.72}, "spacing_A": {"r²SCAN+rVV10": 3.088, "rev-vdW-DF2": 3.002, "optB86b-vdW": 3.006, "LDA": 2.865}, "potential's_step_mV": {"r²SCAN+rVV10": -792.6, "rev-vdW-DF2": -645.3, "optB86b-vdW": -680.0, "LDA": -744.2, "HSE06-D3(BJ)": -836.8}, "upward_force_left_on_the_upper_layer_eV_per_A_per_cell": {"HSE06-D3(BJ)": -0.066}, "electrons_moved_up_1e12_per_cm2": {"r²SCAN+rVV10": [-0.42]}, "shear_mode_of_rigid_layers_per_cm": {"r²SCAN+rVV10": 15.1, "rev-vdW-DF2": 15.8, "optB86b-vdW": 15.8, "LDA": 16.9}, "breathing_mode_of_rigid_layers_per_cm": {"r²SCAN+rVV10": 26.7, "rev-vdW-DF2": 26.6, "optB86b-vdW": 26.9, "LDA": 26.7}, "gap_eV": {"r²SCAN+rVV10": 1.855, "rev-vdW-DF2": 1.316, "rev-vdW-DF2 with spin–orbit coupling": 1.312, "optB86b-vdW": 1.389, "LDA": 1.444, "HSE06": 2.315}, "valence_and_conduction_edges_against_the_vacuum_above_eV": {"r²SCAN+rVV10": [-6.663, -4.808], "rev-vdW-DF2": [-6.534, -5.218], "rev-vdW-DF2 with spin–orbit coupling": [-6.527, -5.215], "optB86b-vdW": [-6.526, -5.138], "LDA": [-6.501, -5.057], "HSE06": [-6.976, -4.662]}, "their_places": {"r²SCAN+rVV10": ["0.21 of the way from Γ to K, with 24% and 76% on the layers from the bottom", "Γ, with 85% and 15% on the layers from the bottom"], "rev-vdW-DF2 with spin–orbit coupling": ["0.21 of the way from Γ to K, with 30% and 70% on the layers from the bottom", "Γ, with 75% and 25% on the layers from the bottom"], "HSE06": ["0.21 of the way from Γ to K, with 23% and 77% on the layers from the bottom", "Γ, with 86% and 14% on the layers from the bottom"]}}, "bridge": {"sites": "midway between the hollows", "energy_over_the_first_hollow_meV_per_cell": {"r²SCAN+rVV10": 16.7, "LDA": 15.88, "HSE06-D3(BJ)": 19.73}, "spacing_A": {"r²SCAN+rVV10": 3.225, "LDA": 3.054}, "potential's_step_mV": {"r²SCAN+rVV10": -782.9, "LDA": -731.2, "HSE06-D3(BJ)": -828.9}, "upward_force_left_on_the_upper_layer_eV_per_A_per_cell": {"HSE06-D3(BJ)": -0.067}}, "eclipsed": {"sites": "AbbA AccA", "energy_over_the_first_hollow_meV_per_cell": {"r²SCAN+rVV10": 71.8, "optB86b-vdW": 72.33, "LDA": 59.44, "HSE06-D3(BJ)": 100.42}, "spacing_A": {"r²SCAN+rVV10": 3.771, "rev-vdW-DF2": 3.688, "optB86b-vdW": 3.679, "LDA": 3.636}, "potential's_step_mV": {"r²SCAN+rVV10": -763.4, "rev-vdW-DF2": -607.8, "optB86b-vdW": -642.1, "LDA": -705.8, "HSE06-D3(BJ)": -810.3}, "upward_force_left_on_the_upper_layer_eV_per_A_per_cell": {"HSE06-D3(BJ)": -0.064}}}, "sliding_between_the_hollows": {"change_in_the_step_from_the_first_to_the_second_mV": {"r²SCAN+rVV10": -3.8, "rev-vdW-DF2": -2.3, "optB86b-vdW": -3.5, "LDA": -2.9, "HSE06-D3(BJ)": -1.2}, "half_the_change_in_polarisation_pC_per_m": {"r²SCAN+rVV10": 0.017, "rev-vdW-DF2": 0.01, "optB86b-vdW": 0.016, "LDA": 0.013, "HSE06-D3(BJ)": 0.005}, "methods_agree_on_that_change's_sign": "yes", "methods_agree_on_the_lower_hollow": "no", "barrier_from_the_lower_hollow_meV_per_cell": {"r²SCAN+rVV10": 16.82, "LDA": 16.05}, "barrier_from_the_lower_hollow_meV_per_A2": {"r²SCAN+rVV10": 1.411, "LDA": 1.383}, "barrier_from_the_higher_hollow_meV_per_cell": {"r²SCAN+rVV10": 12.91, "LDA": 14.11}, "largest_shear_stress_out_of_the_lower_hollow_MPa": {"r²SCAN+rVV10": 315.0, "optB86b-vdW": 320.0, "LDA": 305.0}}, "r²SCAN+rVV10_along_the_long_diagonal": {"shift_from_the_eclipsed_stacking_A": [0.0, 1.071, 2.142, 2.677, 3.212, 3.748, 4.283, 5.354], "energy_meV_per_cell": [71.8, 45.14, 0.0, 8.69, 16.7, 11.96, 3.91, 46.7], "spacing_A": [3.771, 3.486, 3.13, 3.18, 3.225, 3.164, 3.088, 3.489], "potential's_step_mV": [-763.4, -769.8, -788.8, -784.4, -782.9, -787.8, -792.6, -771.3]}, "r²SCAN+rVV10_structure_in_the_first_hollow": {"cell_A": [[3.2124, -1.8547, 0.0], [3.2124, 1.8547, 0.0], [0.0, 0.0, 28.0]], "fractional_positions": {"S": "0.0000 0.0000 0.2690; 0.0000 0.0000 0.4441; 0.3333 0.3333 0.5559; 0.3333 0.3333 0.7311", "Ga": "0.3333 0.3333 0.3055; 0.0000 0.0000 0.5924", "In": "0.3333 0.3333 0.3990; 0.0000 0.0000 0.6859"}}, "run_times": ["r²SCAN+rVV10 relaxation in VASP, 3 runs (4 atoms): 318 to 598 s each on 8 vCPUs (AMD EPYC, Intel Xeon).", "r²SCAN+rVV10 relaxation in VASP, 3 runs (8 atoms): 628 to 869 s each on 16 vCPUs (AMD EPYC).", "r²SCAN+rVV10 relaxation in VASP, 6 runs (8 atoms): 611 to 994 s each on 32 vCPUs (AMD EPYC, Intel Xeon).", "r²SCAN+rVV10 single point and bands in VASP, 2 runs (8 atoms): 246 to 303 s each on 32 vCPUs (AMD EPYC).", "r²SCAN+rVV10 single points in VASP, 2 runs (8 atoms): 999 to 1,218 s each on 16 vCPUs (AMD EPYC).", "rev-vdW-DF2 relaxation in VASP, 5 runs (4 to 8 atoms): 107 to 458 s each on 8 vCPUs (AMD EPYC).", "rev-vdW-DF2 relaxation in VASP, 5 runs (8 atoms): 276 to 444 s each on 16 vCPUs (AMD EPYC, Intel Xeon).", "rev-vdW-DF2 single point and bands in VASP, 2 runs (8 atoms): 127 to 188 s each on 16 vCPUs (AMD EPYC).", "rev-vdW-DF2 single point and bands with spin–orbit coupling in VASP, 2 runs (8 atoms): 649 to 853 s each on 32 vCPUs (AMD EPYC).", "rev-vdW-DF2 single points in VASP, 2 runs (8 atoms): 617 to 828 s each on 8 vCPUs (AMD EPYC).", "optB86b-vdW relaxation in VASP, 5 runs (4 to 8 atoms): 60 to 400 s each on 8 vCPUs (AMD EPYC, Intel Xeon).", "optB86b-vdW relaxation in VASP, 5 runs (8 atoms): 277 to 443 s each on 16 vCPUs (AMD EPYC, Intel Xeon).", "optB86b-vdW single point and bands in VASP, 2 runs (8 atoms): 151 to 209 s each on 16 vCPUs (AMD EPYC, Intel Xeon).", "optB86b-vdW single points in VASP, 2 runs (8 atoms): 572 to 808 s each on 8 vCPUs (AMD EPYC).", "LDA relaxation in VASP, 5 runs (4 to 8 atoms): 72 to 416 s each on 8 vCPUs (AMD EPYC).", "LDA relaxation in VASP, 5 runs (8 atoms): 199 to 348 s each on 16 vCPUs (AMD EPYC, Intel Xeon).", "LDA single point and bands in VASP, 2 runs (8 atoms): 129 to 133 s each on 16 vCPUs (AMD EPYC).", "LDA single points in VASP, 2 runs (8 atoms): 484 to 670 s each on 8 vCPUs (AMD EPYC).", "HSE06-D3(BJ) single point in VASP, 4 runs (8 atoms): 1,517 to 3,362 s each on 32 vCPUs (AMD EPYC).", "r²SCAN+rVV10 single points with spin in VASP, 2 runs (8 atoms): 1,061 to 1,216 s each on 16 vCPUs (AMD EPYC, Intel Xeon).", "r²SCAN+rVV10 single points of the layers, together and alone, in VASP, 2 runs (8 atoms): 410 to 459 s each on 16 vCPUs (AMD EPYC)."]}